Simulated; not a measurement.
{"formula": "IrAuIn4", "space_group": "P4/mmm", "property": "Mössbauer parameters", "of": {"nucleus": "197Au"}, "method": {"name": "r²SCAN", "program": "dft", "known_error": "In our tests on ten salts, and no alloy, its splittings missed the measured ones by 0.4 mm/s on average, and by as much where they were small."}, "notes": ["The parameters are for atoms at rest. They are calculated with harder PAW data than usual. Velocities are for the γ ray of 77.3 keV. The splitting has the sign of eQVzz, for the ground level's tabulated quadrupole moment Q of +547 mb (Stone, IAEA, INDC(NDS)-0833, 2021).", "Spin–orbit coupling is left out, which can move the gradients at and beside Ir, Au and In. In our tests it moved some heavy elements' by next to nothing, and Bi's in Bi₂Se₃ by over half.", "The line was fitted to shifts from −1.47 to +2.45 mm/s, so one outside that range may be further off."], "values": {"sites": {"Au": {"isomer_shift_mm_per_s": null}}}, "structure": {"cell": {"a": 4.53, "c": 6.546}, "sites": [["Ir", "1a", 0, 0, 0], ["Au", "1d", 0.5, 0.5, 0.5], ["In", "4i", 0, 0.5, 0.2378]], "relaxed_in": "r²SCAN", "starting_structure": "a calculated one from the Alexandria database"}, "ground_state": {"method": "r²SCAN", "program": "dft", "energy_above_hull_meV_per_atom": 0, "magnetic_order": "none"}, "notes_on_the_results": {"notes": ["At Au the isomer shift comes out as +4.66 mm/s.", "At Au the calculation gives a quadrupole splitting of +0.03 mm/s, from Vzz = +0.28 along c and η = 0 (a coarser mesh of k-points changes it by 0.05 mm/s), with Vzz in 10²¹ V/m². The mesh changes the quadrupole splitting by more than its size, so it isn't given as a value.", "By Löwdin's projections, Au's d orbitals hold 9.60 electrons, and dxy + dx²−y² − (dxz + dyz)/2 − dz² is 0.00, with z along the axis of Vzz. These counts move charge from anions to cations, so they compare only between sites with like neighbours, and to about 0.03 electron. A positive imbalance makes Vzz more positive, but uneven p orbitals, which aren't counted, often outweigh it.", "The isomer shift is against a source in Pt, from the density at the nucleus by a straight line that is fitted to the measured shifts of 12 sites. It misses those by nearly a fifth of their range, so the shift isn't given as a value."]}, "run_times": {"this_property": ["r²SCAN single point with electric field gradients (6 atoms, 2,916 k-points, 800 eV cutoff): 35 s on 16 vCPUs (AMD EPYC).", "r²SCAN single point with electric field gradients (6 atoms, 1,372 k-points, 800 eV cutoff): 58 s on 4 vCPUs (AMD EPYC).", "r²SCAN single point (6 atoms, 640 k-points): 13 s on 4 vCPUs (AMD EPYC).", "Together these used 14 vCPU-minutes."]}}